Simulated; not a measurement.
{"material": "amorphous Al₀.₈Zr₀.₂O₁.₆ on GaN", "family": "amorphous insulators on GaN and silicon carbide", "design": {"channel": "GaN", "host": "Al", "guest": "Zr", "share": 0.2, "nitrogen": 0}, "what": "one cell of amorphous Al₀.₈Zr₀.₂O₁.₆", "formula": "Al36Zr9O72", "method": "Quenched from the melt with the learned potential PET-MAD, which also gave the vibrations, and relaxed with its cell in r²SCAN (our DFT code). The gap with vibrations is from one snapshot, so its difference from the gap at rest is noisy. A gap is at Γ. It passes over one filled level for every 20 anions, and up to as many empty ones that are spread over fewer than ten atoms. The number of empty levels that are passed over is 3 in r²SCAN, 3 in HSE06, and in dielectric-dependent PBE0 3 at rest and 2 in the snapshot. So those four gaps may not all end on the same level. With 2 empty levels passed over in each, and the same filled ones, the gaps would be 4.51, 5.69, 7.27 and 7.13 eV. Our DFT code is version 0.2.0, and VASP is version 6.6.1, in our patched build r10. PET-MAD gives forces in two ways, as the gradient of its energy and by a quicker direct prediction, which needn't agree with it. This cell was quenched with the gradient, and the glasses in the method's own check against measurements with the direct forces. The optical permittivity is from r²SCAN in VASP.", "check_against_measurements": {"summary": "Barriers for holes were compared with 18 photoemission values from three groups, mostly of simple oxides on GaN. A change of insulator within one group's values was 0.63 eV off, against 1.03 eV for predicting no change, but among the metal oxides alone it was hardly better than predicting no change. Barriers for electrons failed the same check (1.6 eV off, no better than no change), and oxynitrides, the interface's own dipole and the other properties are unchecked.", "properties": {"barrier for holes": {"bar": "missed, with an error in a change of 0.63 eV, where 0.5 was allowed and predicting no change gives 1.03", "least_change_taken_as_resolved": "0.65 eV"}}, "failed": {"barrier for electrons": "an error in a change of 1.63 eV, against a bar of 0.50 and 1.60 for predicting no change"}}, "known_limit": "Against 12 measured cases on GaN and SiC, ten of this method's conduction edges were within about 0.8 eV, as often high as low. MgO's was about 3 eV too low, and that of an oxide of Al and Ti 1.5 eV too high. So a change in the barrier for electrons between insulators was no better than predicting none.", "caveats": ["By our own rule, a cell is partly crystallised if its cations' strongest Bragg peak is over half a perfect crystal's. Glassy ones have 0.15 to 0.4 of it, and some lie between.", "The hybrid's gaps of these glasses can miss those of real films by about 2 eV either way. Silica's is 9.9 eV against a measured 8.9 (Afanas'ev and Stesmans, 2000), and MgO's barriers on GaN are 2.3 eV for holes and 0.1 for electrons, against a measured 1.2 and 2.8 (Supardan and colleagues, 2019)."], "quench_ps": 14.1, "partly_crystallised": false, "density_g_cm3": 3.496, "optical_permittivity_zz": 3.029, "gap_ev": {"r2scan": 4.742, "hse06": 5.897, "dielectric_dependent_pbe0": 7.463, "dielectric_dependent_pbe0_with_vibrations": 7.135}, "cations": {"Al": {"anions_around": 4.417, "median_bond_angstrom": 1.797}, "Zr": {"anions_around": 6.444, "median_bond_angstrom": 2.142}}, "largest_force_left_ev_angstrom": 0.037, "structure_from_learned_potential": {"lattice_angstrom": [[11.181, 0.0, 0.0], [0.0, 11.181, 0.0], [0.0, 0.0, 11.181]], "sites_fractional": [["Al", 0.8942, 0.3367, 0.3614], ["O", 0.4097, 0.3859, 0.7854], ["Al", 0.3078, 0.4058, 0.9084], ["O", 0.7654, 0.5473, 0.7337], ["O", 0.8201, 0.7332, 0.8455], ["O", 0.7246, 0.0637, 0.7464], ["O", 0.1307, 0.0112, 0.9985], ["Al", 0.7198, 0.4626, 0.8651], ["O", 0.4643, 0.1127, 0.3367], ["Al", 0.6386, 0.744, 0.1785], ["O", 0.1421, 0.2714, 0.6473], ["O", 0.0446, 0.6256, 0.778], ["O", 0.5544, 0.6383, 0.6759], ["O", 0.0446, 0.3546, 0.3093], ["Al", 0.9174, 0.2851, 0.9856], ["O", 0.9737, 0.2959, 0.4999], ["O", 0.0875, 0.4879, 0.5929], ["O", 0.8095, 0.4226, 0.9849], ["O", 0.8089, 0.3993, 0.2318], ["O", 0.9014, 0.6235, 0.1017], ["O", 0.0678, 0.8756, 0.6956], ["O", 0.3858, 0.1882, 0.6381], ["O", 0.0142, 0.7706, 0.2799], ["O", 0.5233, 0.8442, 0.2613], ["O", 0.4192, 0.6359, 0.5059], ["Al", 0.6708, 0.675, 0.7818], ["Zr", 0.3342, 0.8059, 0.5291], ["O", 0.5272, 0.8447, 0.5144], ["Al", 0.7597, 0.8588, 0.9211], ["Al", 0.0426, 0.5684, 0.0582], ["Zr", 0.4402, 0.2794, 0.4793], ["O", 0.3345, 0.8973, 0.671], ["Al", 0.6619, 0.1924, 0.8259], ["O", 0.2139, 0.0712, 0.7741], ["O", 0.6174, 0.5808, 0.9063], ["O", 0.1445, 0.0285, 0.2808], ["Al", 0.977, 0.0036, 0.0453], ["Al", 0.1621, 0.1384, 0.9087], ["O", 0.7969, 0.2062, 0.9038], ["O", 0.933, 0.3729, 0.7426], ["O", 0.0157, 0.1931, 0.8881], ["Al", 0.5776, 0.6897, 0.5221], ["Al", 0.0066, 0.983, 0.5871], ["O", 0.6773, 0.0886, 0.1958], ["Al", 0.1713, 0.6874, 0.2809], ["O", 0.0305, 0.4034, 0.0495], ["O", 0.5414, 0.3116, 0.1615], ["O", 0.3378, 0.6566, 0.2861], ["Al", 0.5111, 0.9589, 0.3836], ["O", 0.2405, 0.8047, 0.1561], ["Al", 0.1226, 0.399, 0.184], ["O", 0.1433, 0.656, 0.9838], ["O", 0.5197, 0.1502, 0.8567], ["Al", 0.7237, 0.166, 0.4535], ["Al", 0.1308, 0.6284, 0.5338], ["Al", 0.8789, 0.0993, 0.8202], ["Al", 0.4049, 0.3851, 0.1673], ["Al", 0.0312, 0.9312, 0.2973], ["Al", 0.9814, 0.2563, 0.6493], ["O", 0.3287, 0.421, 0.5275], ["O", 0.3973, 0.4687, 0.0291], ["Al", 0.0588, 0.4676, 0.7446], ["Al", 0.473, 0.6004, 0.9725], ["Al", 0.1553, 0.8208, 0.0197], ["O", 0.9589, 0.939, 0.4379], ["O", 0.9242, 0.1636, 0.0962], ["O", 0.1876, 0.5395, 0.4057], ["O", 0.2227, 0.8147, 0.8743], ["O", 0.8564, 0.902, 0.6216], ["O", 0.9724, 0.685, 0.5386], ["O", 0.1235, 0.5597, 0.1924], ["O", 0.6231, 0.6061, 0.4005], ["O", 0.6586, 0.3457, 0.784], ["O", 0.8408, 0.1822, 0.3484], ["O", 0.9568, 0.1043, 0.6791], ["O", 0.8704, 0.9752, 0.9192], ["O", 0.6417, 0.8391, 0.8023], ["Al", 0.4047, 0.2254, 0.7959], ["O", 0.6148, 0.2659, 0.3859], ["Zr", 0.7235, 0.4047, 0.6144], ["Zr", 0.6761, 0.9282, 0.6392], ["Zr", 0.144, 0.362, 0.4712], ["O", 0.4414, 0.4332, 0.323], ["O", 0.7579, 0.2336, 0.5891], ["Zr", 0.8589, 0.7853, 0.4406], ["Zr", 0.645, 0.4562, 0.3195], ["O", 0.2652, 0.2128, 0.4394], ["O", 0.2608, 0.3358, 0.1788], ["O", 0.0003, 0.838, 0.0508], ["O", 0.7388, 0.8122, 0.0689], ["O", 0.9092, 0.9684, 0.1984], ["O", 0.6524, 0.0245, 0.4725], ["O", 0.2821, 0.2463, 0.9084], ["O", 0.1812, 0.7553, 0.4418], ["O", 0.3487, 0.9439, 0.411], ["Al", 0.8893, 0.7803, 0.1547], ["Al", 0.2301, 0.1438, 0.6303], ["O", 0.1867, 0.4733, 0.8375], ["O", 0.7762, 0.7667, 0.2817], ["Zr", 0.9374, 0.7449, 0.713], ["O", 0.5483, 0.4064, 0.5678], ["Al", 0.2108, 0.9147, 0.7595], ["O", 0.7875, 0.4333, 0.4458], ["Al", 0.8282, 0.1082, 0.2084], ["Al", 0.3499, 0.5423, 0.3963], ["Al", 0.7983, 0.5065, 0.118], ["Al", 0.3925, 0.7698, 0.1929], ["O", 0.3719, 0.6139, 0.8492], ["O", 0.6648, 0.5756, 0.1701], ["O", 0.2466, 0.6537, 0.6563], ["O", 0.155, 0.0381, 0.5376], ["Al", 0.2088, 0.6495, 0.836], ["Zr", 0.4038, 0.5334, 0.6743], ["O", 0.4912, 0.7127, 0.0823], ["Al", 0.5699, 0.1846, 0.2436], ["Al", 0.2391, 0.0589, 0.3946], ["O", 0.7252, 0.7476, 0.5658]]}, "structure_after_r2scan": {"lattice_angstrom": [[10.848, -0.279, -0.25], [-0.279, 11.229, -0.243], [-0.25, -0.243, 11.499]], "sites_fractional": [["Al", 0.9006, 0.3295, 0.3696], ["O", 0.4023, 0.399, 0.7951], ["Al", 0.2949, 0.4111, 0.908], ["O", 0.7685, 0.5297, 0.7543], ["O", 0.8383, 0.7339, 0.8481], ["O", 0.716, 0.068, 0.7445], ["O", 0.1325, 0.0195, 0.0091], ["Al", 0.7034, 0.4535, 0.8744], ["O", 0.4322, 0.0769, 0.2623], ["Al", 0.6425, 0.7418, 0.1715], ["O", 0.1638, 0.2636, 0.6487], ["O", 0.0464, 0.6245, 0.7598], ["O", 0.5425, 0.626, 0.6944], ["O", 0.0483, 0.353, 0.3159], ["Al", 0.9152, 0.2867, 0.9978], ["O", 0.9911, 0.2642, 0.492], ["O", 0.0976, 0.4771, 0.5816], ["O", 0.7901, 0.4178, 0.9992], ["O", 0.8031, 0.4117, 0.2508], ["O", 0.8913, 0.6243, 0.1095], ["O", 0.0572, 0.8719, 0.6923], ["O", 0.3982, 0.1851, 0.6606], ["O", 0.0272, 0.7914, 0.263], ["O", 0.5334, 0.836, 0.2515], ["O", 0.4287, 0.6297, 0.4982], ["Al", 0.6814, 0.6673, 0.7841], ["Zr", 0.3483, 0.8084, 0.5276], ["O", 0.5461, 0.8205, 0.5499], ["Al", 0.7764, 0.8526, 0.9283], ["Al", 0.0323, 0.5708, 0.0704], ["Zr", 0.4719, 0.2835, 0.5228], ["O", 0.3341, 0.898, 0.6707], ["Al", 0.655, 0.1877, 0.8277], ["O", 0.2147, 0.0649, 0.7864], ["O", 0.6156, 0.5799, 0.9081], ["O", 0.1541, 0.0353, 0.2916], ["Al", 0.9739, 0.0146, 0.0533], ["Al", 0.1653, 0.1376, 0.9154], ["O", 0.7988, 0.2166, 0.8978], ["O", 0.9307, 0.3593, 0.708], ["O", 0.0185, 0.1973, 0.8987], ["Al", 0.5883, 0.6613, 0.5482], ["Al", 0.0009, 0.9776, 0.5857], ["O", 0.6598, 0.0883, 0.1883], ["Al", 0.1731, 0.7187, 0.2668], ["O", 0.0235, 0.4084, 0.0645], ["O", 0.5213, 0.3044, 0.1347], ["O", 0.337, 0.6724, 0.2731], ["Al", 0.5183, 0.9654, 0.3392], ["O", 0.2461, 0.8191, 0.1457], ["Al", 0.1213, 0.415, 0.2009], ["O", 0.1235, 0.663, 0.9924], ["O", 0.5151, 0.1577, 0.8803], ["Al", 0.6925, 0.1621, 0.4305], ["Al", 0.1336, 0.617, 0.513], ["Al", 0.8806, 0.1063, 0.823], ["Al", 0.4081, 0.4007, 0.1595], ["Al", 0.0275, 0.9462, 0.3088], ["Al", 0.003, 0.2387, 0.6384], ["O", 0.3487, 0.4038, 0.5575], ["O", 0.3876, 0.4815, 0.0269], ["Al", 0.055, 0.469, 0.7257], ["Al", 0.4685, 0.6041, 0.9633], ["Al", 0.1465, 0.84, 0.0183], ["O", 0.9498, 0.9288, 0.4375], ["O", 0.9137, 0.1696, 0.101], ["O", 0.2122, 0.5116, 0.409], ["O", 0.2066, 0.8179, 0.8755], ["O", 0.8442, 0.8948, 0.6074], ["O", 0.9692, 0.6762, 0.5207], ["O", 0.1161, 0.5743, 0.2054], ["O", 0.6795, 0.6355, 0.4237], ["O", 0.6458, 0.3357, 0.776], ["O", 0.8227, 0.1855, 0.3457], ["O", 0.9502, 0.1002, 0.6821], ["O", 0.8677, 0.9876, 0.9216], ["O", 0.6498, 0.8333, 0.8153], ["Al", 0.4091, 0.2396, 0.8128], ["O", 0.5799, 0.2566, 0.3637], ["Zr", 0.7456, 0.3932, 0.6259], ["Zr", 0.6702, 0.9116, 0.66], ["Zr", 0.1687, 0.3418, 0.4712], ["O", 0.4626, 0.4673, 0.3032], ["O", 0.6667, 0.2289, 0.5698], ["Zr", 0.8369, 0.7699, 0.4419], ["Zr", 0.6551, 0.469, 0.3472], ["O", 0.3103, 0.2095, 0.4336], ["O", 0.26, 0.3555, 0.1866], ["O", 0.988, 0.8489, 0.046], ["O", 0.7423, 0.8085, 0.0673], ["O", 0.9096, 0.9814, 0.2008], ["O", 0.638, 0.0152, 0.4394], ["O", 0.2822, 0.2541, 0.9153], ["O", 0.1905, 0.7415, 0.428], ["O", 0.3749, 0.9451, 0.4157], ["Al", 0.8924, 0.7856, 0.1549], ["Al", 0.2406, 0.1274, 0.6453], ["O", 0.168, 0.473, 0.8404], ["O", 0.7836, 0.7751, 0.2751], ["Zr", 0.9274, 0.7366, 0.7], ["O", 0.588, 0.4459, 0.5342], ["Al", 0.2085, 0.9083, 0.757], ["O", 0.8077, 0.4149, 0.4641], ["Al", 0.8165, 0.1094, 0.2067], ["Al", 0.3599, 0.5603, 0.3702], ["Al", 0.7834, 0.505, 0.1307], ["Al", 0.3961, 0.7714, 0.175], ["O", 0.3528, 0.6252, 0.8526], ["O", 0.6564, 0.5776, 0.187], ["O", 0.2485, 0.6624, 0.6329], ["O", 0.15, 0.0338, 0.5522], ["Al", 0.1887, 0.6521, 0.8562], ["Zr", 0.3777, 0.5443, 0.6785], ["O", 0.4937, 0.7158, 0.0716], ["Al", 0.5432, 0.1833, 0.2142], ["Al", 0.2975, 0.0691, 0.3498], ["O", 0.7377, 0.7127, 0.6285]]}, "run_times": ["r²SCAN and HSE06 on the channel's crystal in our DFT code (4 atoms): 11 s on 16 vCPUs (Intel Xeon).", "melt and quench of the insulator on the channel with PET-MAD, 10 runs (294 atoms): 998 to 1,657 s each on 16 vCPUs (AMD EPYC, Intel Xeon).", "r²SCAN relaxation of the stack in our DFT code, 10 runs (384 atoms): 282 to 638 s each on 16 vCPUs (AMD EPYC, Intel Xeon).", "melt, quench and vibrations of the glass with PET-MAD, on its energy's gradient, 6 runs (117 atoms): 4,792 to 5,523 s each on 4 vCPUs (AMD EPYC).", "r²SCAN relaxation of the glass in our DFT code, 6 runs (117 atoms): 91 to 323 s each on 16 vCPUs (AMD EPYC, Intel Xeon).", "levels of the glass in our DFT code, once with HSE06 and twice with dielectric-dependent PBE0, 6 runs (117 atoms): 148 to 467 s each on 16 vCPUs (AMD EPYC, Intel Xeon)."]}